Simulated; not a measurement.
{"formula": "SrAgPb2Cl8", "space_group": "P2/m", "property": "orbital make-up of the electronic states", "method": {"name": "r²SCAN+rVV10, with Löwdin's projections of the states", "program": "our DFT code", "known_error": "In our tests on 61 crystals, our DFT code and VASP agreed within 0.05 eV on a centre and 1 point on a share nine times in ten, but another choice of orbitals often changes a share by 10 to 60% of itself, and typically moves a centre by 0.1 eV, or by 0.3 for an early metal's d and 0.7 for a metal's p."}, "notes": ["Our DFT code projects the states on free atoms' orbitals, made orthogonal by Löwdin's method, and our own script averages over energy, so counts and shares are approximate.", "A shell's centre is the mean energy of the middle 80% of its filled states, over all its element's atoms, and its marks are the means around their 10% and 90% points. Its count includes its share of the bonds, so a formally empty shell has one too.", "Energies are from the Fermi level, and states are counted down to −12 eV, or −17 for Pb 6s, Pb 6p and Cl 3p. A shell may have gaps between its marks, so its centre is a mean and needn't be a level. Weight in a distant band can pull a mark far out, and the centre too.", "Densities of states are of both spins, and are converged to about 5%, except beside narrow peaks and in dips. Those at the Fermi level are averaged over about 0.1 eV, so beside a steep edge they take in its tail.", "The rest of the states lies in shells that aren't named, such as most elements' outer s, or in no orbital, as between the atoms. Most metals' empty p shells aren't projected on, so their neighbours' counts and shares take in part of that weight.", "The empty d shell of Sr is projected on for the shares, and not for the counts.", "The d shell of Sr is wide enough to take in part of the neighbours' states, so its weight at the Fermi level can be too high.", "These states are calculated without spin–orbit coupling, which would split Pb 6p."], "caution": "The crystal's structure or ground state is in some doubt; see the notes after the results.", "structure": {"cell": {"a": 6.39, "b": 8.421, "c": 6.6, "beta": 92.58}, "sites": [["Ag", "1a", 0, 0, 0], ["Sr", "1b", 0, 0.5, 0], ["Pb", "2l", 0.5, 0.2394, 0.5], ["Cl", "2m", 0.2539, 0, 0.6516], ["Cl", "2n", 0.2512, 0.5, 0.6533], ["Cl", "4o", 0.234, 0.2204, 0.1442]], "relaxed_in": "r²SCAN+rVV10", "starting_structure": "a calculated one from the Alexandria database"}, "values": {"filled_shells": {"Ag 4d": {"electrons_per_atom": 9.6, "centre_eV": -2.74, "lower_mark_eV": -4.2, "upper_mark_eV": -0.9}, "Pb 6s": {"electrons_per_atom": 1.9, "centre_eV": -6.16, "lower_mark_eV": -8.3, "upper_mark_eV": -0.6}, "Pb 6p": {"electrons_per_atom": 1.3, "centre_eV": null, "lower_mark_eV": null, "upper_mark_eV": -2.0}, "Cl 3p": {"electrons_per_atom": 5.5, "centre_eV": -2.22, "lower_mark_eV": -3.8, "upper_mark_eV": -1.0}}, "states_at_the_fermi_level_per_eV_per_atom": 0.24, "mean_states_per_eV_per_atom_in_ranges_from_the_fermi_level": {"−1.5 to 0 eV": 0.75, "−0.3 to 0 eV": 0.41, "0 to 0.3 eV": 0.27, "0 to 1.5 eV": 0.056}, "shares_at_the_fermi_level_percent": {"Cl 3p": 61, "Ag 4d": 25, "Pb 6s": 10, "Pb 6p": 2, "the rest": 2}, "states_at_the_fermi_level_per_eV_per_atom_of_its_element": {"Ag 4d": 0.72, "Sr 4d": 0.012, "Pb 6s": 0.14, "Pb 6p": 0.028, "Cl 3p": 0.22}}, "ground_state": {"method": "r²SCAN+rVV10", "program": "our DFT code", "energy_above_hull_meV_per_atom": 87, "magnetic_order": "none"}, "notes_on_the_results": {"notes": ["Part of Pb 6p lies far down, among the s bands, which pull its lower mark down to −14.5 eV, and can pull its centre too, which comes out at −5.04 eV, so neither is given as a value.", "Within 1.5 eV of the Fermi level the density of states, per eV and atom and averaged over about 0.1 eV, is highest (2.16) at −1.45 eV. It stays above half of that from −2.53 to −1.27 eV, which reaches beyond those 1.5 eV. Within 1.5 eV of the Fermi level it is lowest (0.000) at the upper end of that range.", "The remaining notes are on the crystal's structure and ground state.", "The ground state's Fermi level lies about 0.3 eV below a gap of about 3.5 eV, with 1 hole between them for every 12 atoms.", "In our runs, under 1% of the halogen-rich crystals that began from a measured structure were metals without moments. So the real crystal may distort, split its valences or take moments, and have a gap, though HSE06 seldom opened one in such a metal's own structure."]}, "run_times": {"this_property": ["Our DFT code, r²SCAN+rVV10 single point with density of states, 2 runs (12 atoms, 180 k-points, 880-point k-mesh for the density of states): 58 s each on 16 vCPUs (Intel Xeon).", "Of these, the runs added for the analysis of the shells (methods run: r²SCAN+rVV10) used 15 vCPU-minutes.", "Of these, the runs added for the analysis of the Fermi level (methods run: r²SCAN+rVV10) used 15 vCPU-minutes.", "A calculation may also rest on runs that weren't added for it."]}}